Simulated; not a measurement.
{"formula": "CaAl2Si2O8", "space_group": "P-1", "property": "large polarons", "method": {"name": "r²SCAN, by Fröhlich's model and Feynman's solution of it, from the band masses, the Born charges and the vibrations at Γ", "program": "dft", "known_error": "In our tests on six simple semiconductors and halides, the electrons' coupling lay within 20% of the value that follows from measurements in five (listed by Devreese, arXiv:cond-mat/0004497) and was half of it in CuCl (whose measured phonon we took from memory), and holes, edges of d or f bands and compounds of Pb, Bi or Po weren't tested."}, "notes": ["Masses are in electron masses, at the polar phonons' energy from each band edge, and α is the Fröhlich coupling. The model leaves out short-range forces, which can trap a carrier whatever its α.", "The remaining notes are on the crystal's structure and ground state.", "The gap in r²SCAN is typically 20 to 30% too narrow, by our tests."], "values": {"electron_frohlich_coupling": 2.88, "electron_polaron_binding_meV": 176, "electron_polaron_mass_m_e": 0.88, "hole_frohlich_coupling": 14.6, "hole_polaron_binding_meV": null, "hole_polaron_mass_m_e": null, "mean_longitudinal_polar_phonon_meV": 59}, "structure": {"cell": {"a": 8.149, "b": 8.765, "c": 9.474, "alpha": 89.68, "beta": 82.3, "gamma": 84.89}, "sites": [["Ca", "2i", 0.1892, 0.0816, 0.0767], ["Ca", "2i", 0.2677, 0.4224, 0.5], ["Al", "2i", 0.0238, 0.7778, 0.555], ["Al", "2i", 0.1114, 0.7278, 0.0475], ["Al", "2i", 0.3802, 0.4324, 0.8101], ["Al", "2i", 0.4997, 0.0598, 0.3112], ["Si", "2i", 0.0016, 0.4458, 0.2061], ["Si", "2i", 0.1064, 0.07, 0.706], ["Si", "2i", 0.4044, 0.7607, 0.4459], ["Si", "2i", 0.4762, 0.7462, 0.9544], ["O", "2i", 0.0066, 0.0651, 0.331], ["O", "2i", 0.0088, 0.7002, 0.8982], ["O", "2i", 0.026, 0.12, 0.8703], ["O", "2i", 0.0664, 0.3778, 0.3531], ["O", "2i", 0.089, 0.2071, 0.5901], ["O", "2i", 0.1337, 0.5592, 0.1377], ["O", "2i", 0.1828, 0.4658, 0.7539], ["O", "2i", 0.2282, 0.6983, 0.5108], ["O", "2i", 0.2924, 0.8255, 0.0217], ["O", "2i", 0.295, 0.0102, 0.7122], ["O", "2i", 0.3725, 0.9148, 0.3596], ["O", "2i", 0.3955, 0.2802, 0.9289], ["O", "2i", 0.4329, 0.1314, 0.1536], ["O", "2i", 0.4455, 0.5958, 0.8723], ["O", "2i", 0.4748, 0.2154, 0.4325], ["O", "2i", 0.4974, 0.3887, 0.6414]], "relaxed_in": "r²SCAN", "starting_structure": "a calculated one from the Materials Project"}, "ground_state": {"method": "r²SCAN", "program": "dft", "energy_above_hull_meV_per_atom": 4, "magnetic_order": "none"}, "notes_on_the_results": {"notes": ["ε∞ is 2.53 and ε₀ is 7.24, and 1/ε∞ − 1/ε₀, as a mean over directions, is 0.252. The longitudinal polar modes that screen most lie between 18 and 145 meV. One mean stands for them only roughly.", "Electrons, at Γ: the conductivity mass is 0.48, and α uses ⟨√m⟩² = 0.48. Summed over the polar modes, α is 2.88, and with a mean phonon of 59 meV the length √(ħ/2mω) is 11.7 Å. The polaron is bound by 176 meV, and its mass is 0.88.", "Holes, at Γ: the conductivity mass is 10, and α uses ⟨√m⟩² = 12. Summed over the polar modes, α is 14.60, and with a mean phonon of 58 meV the length √(ħ/2mω) is 2.4 Å. The polaron is bound by 1470 meV, and its mass is 13000. With the band's anisotropy, the coupling adds to the polaron's mass, to first order, as α = 21.31 would in a round band. By direction and band, the masses run from about 1.8 to 66 or more, so one mass stands for them only roughly. The polaron's binding and mass count as no value, since so strongly coupled a carrier may well trap itself and hop, which a large polaron's model doesn't describe. Many carriers would lie further from the edge than the band was followed, so the conductivity mass and the polaron's mass are rough.", "Each band within 0.12 eV of an edge is calculated out to 0.4 Å⁻¹ from it, and interpolated smoothly between the calculated directions. The conductivity mass is from the carriers' mean squared speed in those bands, by Boltzmann's weights. Their kT is set to two fifths of the phonons' energy, so that a parabolic band's current would be carried at that energy.", "For the coupling and the range of masses, a band is taken as a parabola in each direction, which understates α and the polaron's mass where it flattens further out. Where it doesn't reach the phonons' energy, the parabola is fitted where it comes nearest to that, and is rough. In the coupling, a split-off band counts by its Boltzmann factor at 300 K, or is left out if it's over 0.04 eV away and flat in some direction. A polaron's mass is the conductivity mass times the factor that Feynman's whole solution gives for the ellipsoid that best fits its band."]}, "run_times": {"this_property": ["r²SCAN DFPT Γ-point phonons, permittivity and Born charges with their ground state (52 atoms, 16 k-points, further k-points of its own for the field's response): 9 s on one H100 GPU.", "r²SCAN single point with band energies (52 atoms, 16 k-points, bands at 189 k-points): 64 s on 16 vCPUs (AMD EPYC).", "Together these used 17 vCPU-minutes and 9 s of an H100."]}}